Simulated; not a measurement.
{"formula": "SiSeS", "space_group": "Ima2", "property": "Seebeck coefficient against doping and temperature", "of": {"carriers": "electrons"}, "method": {"name": "Boltzmann equation at a constant relaxation time, on HSE06's bands with spin–orbit coupling, as our own script fitted them to its levels and r²SCAN's", "program": "The DFT code and BoltzTraP2 26.3.1", "known_error": "In our only tests with gaps over 1 eV in r²SCAN, on three oxides and TiCoSb, whose gaps reach 2.2 eV, it fell short of all 14 measured coefficients, typically by a third."}, "notes": ["BoltzTraP2 interpolated the bands from 195 k-points that symmetry leaves distinct, and misses further points near the edges by about 1 meV.", "Each mass is that of one parabolic band with as many electrons and the same conductivity or Seebeck coefficient.", "The values without an axis are for grains of all orientations side by side.", "While one sign of carrier conducts, the coefficient depends on how the relaxation time changes with energy, and not on its length. The second set of values has scattering in proportion to the density of states, which in doped crystals missed measurements by more, nearly always falling short, and sometimes had the wrong sign.", "The highest power factor is sought among the dopings of 10¹⁷ to 10²¹ per cm³ that give the coefficient the carriers' own sign, and leave the Fermi level within 0.5 eV of the gap.", "Doping only moves the Fermi level in the static crystal's bands, which is crude at 10²¹ per cm³. Phonon drag and polarons are left out, and whether the crystal can be so doped or so heated isn't calculated.", "The remaining notes are on the crystal's structure and ground state.", "The gap in r²SCAN+rVV10 is typically 20 to 30% too narrow, by our tests."], "structure": {"cell": {"a": 5.67, "b": 9.736, "c": 5.747}, "sites": [["Si", "4a", 0, 0, 0], ["Se", "4b", 0.25, 0.1278, 0.2209], ["S", "4b", 0.25, 0.6118, 0.2947]], "relaxed_in": "r²SCAN+rVV10", "starting_structure": "a calculated one from the Open Quantum Materials Database"}, "values": {"net_doping_per_cm3": [1e+18, 1e+19, 1e+20, 1e+21], "seebeck_coefficient_microvolt_per_K": {"300 K": [-522, -325, -139, -35], "600 K": [-603, -406, -213, -69], "900 K": [-655, -457, -263, -102]}, "seebeck_coefficient_with_scattering_by_density_of_states_microvolt_per_K": {"300 K": [-488, -292, -112, -14], "600 K": [-565, -368, -176, -28], "900 K": [-609, -411, -216, -46]}, "seebeck_coefficient_by_axis_microvolt_per_K": {"a": {"300 K": [-550, -353, -164, -50], "600 K": [-640, -443, -248, -95], "900 K": [-698, -501, -305, -134]}, "b": {"300 K": [-516, -319, -133, -32], "600 K": [-596, -398, -205, -65], "900 K": [-647, -449, -255, -99]}, "c": {"300 K": [-520, -323, -137, -28], "600 K": [-598, -400, -207, -56], "900 K": [-644, -446, -251, -82]}}, "conductivity_over_relaxation_time_1e18_per_ohm_m_s": {"300 K": [0.033, 0.33, 3.2, 29], "600 K": [0.032, 0.32, 3.1, 28], "900 K": [0.03, 0.3, 3.0, 27]}, "conductivity_over_relaxation_time_by_axis_1e18_per_ohm_m_s": {"a": {"300 K": [0.011, 0.11, 1.3, 21], "600 K": [0.014, 0.14, 1.5, 21], "900 K": [0.016, 0.16, 1.7, 21]}, "b": {"300 K": [0.044, 0.44, 4.2, 33], "600 K": [0.041, 0.4, 3.9, 32], "900 K": [0.037, 0.37, 3.6, 30]}, "c": {"300 K": [0.043, 0.43, 4.2, 33], "600 K": [0.04, 0.4, 4.0, 31], "900 K": [0.037, 0.37, 3.6, 29]}}, "fermi_level_above_the_conduction_band_bottom_eV": {"300 K": [-0.1, -0.03, 0.05, 0.29], "600 K": [-0.24, -0.12, 0.02, 0.28], "900 K": [-0.41, -0.23, -0.04, 0.26]}, "conductivity_mass_in_electron_masses": {"300 K": [0.86, 0.86, 0.87, 0.98], "600 K": [0.89, 0.89, 0.9, 1.0], "900 K": [0.93, 0.93, 0.94, 1.1]}, "seebeck_mass_in_electron_masses": {"300 K": [1.2, 1.2, 1.2, 1.2], "600 K": [1.2, 1.2, 1.2, 1.2], "900 K": [1.2, 1.2, 1.2, 1.2]}, "highest_power_factor_over_relaxation_time_1e10_W_per_m_K2_s": {"300 K": 6.2, "600 K": 16, "900 K": 29}, "doping_at_that_power_factor_per_cm3": {"300 K": 9e+19, "600 K": 3e+20, "900 K": 6e+20}, "seebeck_coefficient_at_that_power_factor_microvolt_per_K": {"300 K": -147, "600 K": -141, "900 K": -134}, "gap_of_these_bands_eV": 3.2}, "ground_state": {"method": "r²SCAN+rVV10", "program": "dft", "energy_above_hull_meV_per_atom": 18, "magnetic_order": "none"}, "notes_on_the_results": {"notes": ["The bands are r²SCAN's, corrected by a fit to HSE06's own levels at 59 k-points. Near the edges the fit misses a point that is left out of it by about 1 meV, on average.", "The bands have a gap of 3.20 eV, against a gap of 2.56 eV in r²SCAN with spin–orbit coupling.", "Within 0.3 eV of their bottom, the conduction bands have minima at the zone-boundary point k = (0, 1, 0) (one valley). Here k is in the reciprocal axes of the conventional cell. Valleys with a barrier of under 15 meV between them count as one."]}, "run_times": {"this_property": ["r²SCAN single point, 2 runs (6 atoms): 6 s (72 k-points) and 9 s (245 k-points) on 4 vCPUs (AMD EPYC).", "r²SCAN single point with band energies, 2 runs (6 atoms, 72 k-points): 7 s (bands at 11 k-points) and 11 s (bands at 78 k-points) on 4 vCPUs (AMD EPYC).", "r²SCAN+SOC single point with band energies, 3 runs (6 atoms, 72 k-points): from 8 s (bands at 31 k-points) to 20 s (bands at 147 k-points) on 16 vCPUs (AMD EPYC), summing to 41 s.", "r²SCAN+SOC single point with band energies, 2 runs (6 atoms, 72 k-points): 14 s (bands at 11 k-points) and 17 s (bands at 9 k-points) on 4 vCPUs (AMD EPYC).", "Gaussian-process model of a hybrid's correction to the bands, 3 runs: 1 s each on 4 vCPUs (AMD EPYC), summing to 3 s.", "HSE06+SOC single point with band energies, 2 runs (6 atoms, 32 k-points, light settings): 55 s (bands at 20 k-points) and 82 s (bands at 28 k-points) on 16 vCPUs (AMD EPYC).", "BoltzTraP2, band interpolation and Boltzmann transport (6 atoms, 10 bands, 195 irreducible k-points): 5 s on 4 vCPUs (AMD EPYC).", "BoltzTraP2, band interpolation and search for valleys (6 atoms, 10 bands, 195 irreducible k-points): 3 s on 4 vCPUs (AMD EPYC).", "Together these used 52 vCPU-minutes."]}}